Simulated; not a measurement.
{"formula": "ZnMoO4", "space_group": "P2_1/c", "property": "lattice thermal conductivity", "of": {"temperature_K": 300}, "method": {"name": "the phonons' Boltzmann equation with three-phonon, four-phonon and isotope scattering, and wave-like tunnelling between branches, on forces from r²SCAN", "program": "The DFT code, phono3py 4.13 and FourPhonon 1.3, with our own scripts for the force constants", "known_error": "In our test of r²SCAN near 300 K on 7 crystals with such strongly damped phonons, it was typically a factor of 1.4 from the measured value, and mostly too low."}, "notes": ["The crystal is taken as perfectly ordered, and any mixing of its elements on one kind of site, as in a solid solution, would usually lower the conductivity, and greatly if their masses differ widely.", "The conductivity is a mean over directions, for the perfect lattice as it is at 0 K, whether or not that survives to this temperature.", "The force constants were fitted to the forces in 70 randomly displaced supercells, with Born charges found by perturbation theory with r²SCAN.", "The strongest bonds set the cubic forces' share, which says little of a loosely held atom.", "The carriers' medians are weighted by the heat that each mode carries, and that of the free path needn't be the product of the other two. These medians follow whichever modes still carry the heat, so more scattering can raise them.", "Branches are counted from the lowest at each wavevector.", "The phonons' mesh has 225 wavevectors, and a listed mode's share of the heat is that of all its equivalent wavevectors together. The modes nearest Γ also stand for the longer waves that the mesh misses, so their shares, and those of the lowest frequencies, depend on the mesh. The four-phonon rates are sampled at random, so the lifetime and share of a mode that is scattered mostly that way can be far off.", "Tunnelling between branches is in the conductivity, and is left out of the shares of the heat and of the medians.", "An element's sites are numbered in the order in which the structure lists them.", "Wavevectors q are in the reciprocal axes of the conventional cell.", "The remaining notes are on the crystal's structure and ground state.", "In a wide-gap oxide of Ti, V, Nb, Ta, Mo or W, the gap in r²SCAN is typically 0 to 15% below the measured edge of absorption, by our tests."], "caution": "Some of these results are doubtful; see the notes after them.", "values": {"conductivity_W_per_m_K": 1.7, "conductivity_by_axis_W_per_m_K": {"a": 1.8, "b": 1.4, "c": 2.1}, "principal_conductivities_W_per_m_K": [1.4, 1.6, 2.1], "isotopically_pure_conductivity_W_per_m_K": 1.7, "conductivity_in_100_nm_grains_W_per_m_K": 1.5, "conductivity_by_axis_within_one_100_nm_grain_W_per_m_K": {"a": 1.5, "b": 1.2, "c": 1.8}, "frequency_below_which_heat_is_carried_in_100_nm_grains_cm-1": {"50%": 49, "90%": 195}, "percent_of_heat_by_the_lowest_three_branches_in_100_nm_grains": 59, "lattice_thermal_diffusivity_mm2_per_s": 0.76, "isochoric_heat_capacity_MJ_per_m3_K": 2.24, "heat_carriers": {"median_free_path_nm": 11, "median_speed_km_per_s": 2.0, "median_lifetime_ps": 5.6, "percent_of_heat_capacity_that_carries_half_the_heat": 0.87}, "frequency_below_which_heat_is_carried_cm-1": {"50%": 45, "90%": 164}, "percent_of_heat_by_frequency_cm-1": {"0 to 50": 58, "50 to 100": 22, "100 to 150": 9, "150 to 200": 3, "200 to 250": 1, "250 to 300": 2, "300 to 350": 1, "over 350": 4}, "percent_of_heat_by_branch": {"1": 21, "2": 26, "3": 20, "4": 4, "5": 2, "6": 2, "7 to 72": 26}, "modes_that_carry_the_most_heat": [{"branch": 3, "at": "q = (0, 0, 1/5)", "equivalent_wavevectors": 2, "frequency_cm-1": 39, "speed_km_per_s": 4.6, "lifetime_ps": 11, "percent_of_heat": 3.8}, {"branch": 2, "at": "q = (1/9, 1/5, 0)", "equivalent_wavevectors": 4, "frequency_cm-1": 27, "speed_km_per_s": 2.3, "lifetime_ps": 22, "percent_of_heat": 3.2}, {"branch": 3, "at": "q = (1/9, 0, 0)", "equivalent_wavevectors": 2, "frequency_cm-1": 31, "speed_km_per_s": 3.7, "lifetime_ps": 15, "percent_of_heat": 3.0}, {"branch": 2, "at": "q = (0, 1/5, 0)", "equivalent_wavevectors": 2, "frequency_cm-1": 19, "speed_km_per_s": 2.3, "lifetime_ps": 34, "percent_of_heat": 2.9}, {"branch": 1, "at": "q = (0, 0, 1/5)", "equivalent_wavevectors": 2, "frequency_cm-1": 20, "speed_km_per_s": 2.6, "lifetime_ps": 25, "percent_of_heat": 2.6}, {"branch": 3, "at": "q = (1/9, 0, −1/5)", "equivalent_wavevectors": 2, "frequency_cm-1": 45, "speed_km_per_s": 4.5, "lifetime_ps": 7.5, "percent_of_heat": 2.4}, {"branch": 2, "at": "q = (0, 0, 1/5)", "equivalent_wavevectors": 2, "frequency_cm-1": 22, "speed_km_per_s": 2.4, "lifetime_ps": 25, "percent_of_heat": 2.4}, {"branch": 3, "at": "q = (0, 1/5, 1/5)", "equivalent_wavevectors": 4, "frequency_cm-1": 49, "speed_km_per_s": 3.5, "lifetime_ps": 6.4, "percent_of_heat": 2.1}], "heat_capacity_weighted_anharmonic_linewidth_percent_of_frequency": 4.6, "cubic_forces_at_classical_thermal_displacements_percent_of_harmonic": 15, "four_phonon_percent_of_heat_carrying_phonons_scattering": 21, "tunnelling_percent_of_conductivity": 25}, "structure": {"cell": {"a": 5.243, "b": 8.404, "c": 8.27, "beta": 113.31}, "sites": [["Zn", "4e", 0.0808, 0.0358, 0.3351], ["Mo", "4e", 0.3553, 0.6967, 0.5675], ["O", "4e", 0.124, 0.6359, 0.0135], ["O", "4e", 0.251, 0.5705, 0.3807], ["O", "4e", 0.3197, 0.5979, 0.7446], ["O", "4e", 0.305, 0.23, 0.3696]], "relaxed_in": "r²SCAN", "starting_structure": "a calculated one from the Alexandria database"}, "ground_state": {"method": "r²SCAN", "program": "dft", "energy_above_hull_meV_per_atom": 0, "magnetic_order": "none"}, "notes_on_the_results": {"notes": ["The direction of the lowest principal value lies along b.", "The conductivity would be 23% higher without four-phonon scattering, and unchanged in the relaxation-time approximation.", "Our own correction for the longest sound waves, which phono3py's mesh samples poorly, gives 12% of the conductivity.", "The grains' walls are taken to scatter every phonon. The conductivity in grains includes 0.43 W/(m K) of tunnelling, which was calculated again with the walls' scattering added to the modes' widths. The values by axis within one grain include tunnelling.", "Tunnelling isn't calculated again for the mean values without four-phonon scattering and with one isotope of each element, but is held at 0.42 W/(m K).", "By the fitted force constants, the lowest optical mode at Γ is 69 cm⁻¹, with 52% of its kinetic energy on O (18% on O1 and 14% on O2) and 44% on Mo; and the lowest mode of the waves that double the cell, at q = (0, 1/2, 0), is 39 cm⁻¹, with 48% of its kinetic energy on Mo, 31% on O (11% on O2) and 21% on Zn. Under 40 cm⁻¹ the fit can be off by tens of cm⁻¹, and can hide a weak instability. A mode can be low because its atoms are heavy, so these shares needn't show which atom is held most loosely.", "At 300 K its phonons are strongly damped. Heat then also shifts their frequencies, which is left out, and can change the value by a third or more.", "A separate calculation of its harmonic spectrum, by frozen waves, found no imaginary mode at its own wavevectors.", "The remaining notes are on the crystal's structure and ground state.", "The crystal's relaxation moved far from the starting structure."]}, "run_times": {"this_property": ["Drawing of randomly displaced supercells: 2 s on 4 vCPUs (Intel Xeon).", "r²SCAN single point, 74 runs: from 9 s (72 atoms, 4 k-points) to 37 s (120 atoms, 6 k-points) on 16 vCPUs, summing to 23 min.", "r²SCAN DFPT permittivity and Born charges with their ground state (24 atoms, 36 k-points, further k-points of its own for the field's response): 24 s on 16 vCPUs (AMD EPYC).", "phono3py and FourPhonon, phonon Boltzmann transport with three-phonon scattering and randomly sampled four-phonon processes, after a fit of force constants to given forces (24 atoms, 225 three-phonon q-points): 4.5 min on 16 vCPUs (Intel Xeon).", "Together these used 7.5 vCPU-hours."]}}